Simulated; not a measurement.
{"formula": "C13H20Br2N4Ni", "space_group": "P-1", "property": "electric field gradients and quadrupole couplings", "method": {"name": "r²SCAN+rVV10", "program": "our DFT code", "known_error": "In our tests on 74 crystals, none a known magnet or with a U, 83 quadrupole couplings lay typically 10% from the measured ones, but small ones can be far off, and in four salts with nearly degenerate d orbitals Fe's Mössbauer splittings were mostly 1.6 to 3 times too large."}, "notes": ["The gradients are for atoms at rest. Vzz is the tensor's principal value of largest size. A coupling is the size of eQVzz/h, for the isotope's tabulated quadrupole moment Q (Stone, IAEA, INDC(NDS)-0833, 2021). A site's number counts its element's sites in the structure's order.", "The gradient at Ni is less sure than the known error says. In our repeats of gradients over 0.3 × 10²¹ V/m² that passed our other checks, our DFT code's and VASP's sizes differed by over a quarter at 17 of 48 sites of Ni and 12 of 44 of Ir, against 4% of all others.", "The gradients are those of the magnetic state, whose order, uneven filling of the orbitals or slight distortion can give a site a gradient or an asymmetry that the structure's symmetry forbids. Where it makes a site's atoms differ, the largest is given. An NQR line leaves out the hyperfine field of that order, which would split it.", "Our tests had no ²H, and no ¹⁴N in a molecule. Where water or a CH₃, NH₃ or NH₄ group turns, a measured coupling is an average, and can be far smaller.", "The remaining notes are on the crystal's structure and ground state.", "Without a U, the gap in r²SCAN+rVV10 of a compound with moments on an open d shell can be several times too narrow.", "r²SCAN+rVV10 can choose the wrong magnetic order, or give one to a crystal that really has none."], "caution": "The crystal's structure or ground state is in some doubt; see the notes after the results.", "values": {"sites": {"N1": {"Vzz_1e21_V_per_m2": -7.83, "asymmetry": 0.64, "isotope": "14N", "quadrupole_coupling_size_MHz": 3.87, "highest_NQR_line_MHz": 3.53}, "N2": {"Vzz_1e21_V_per_m2": -7.79, "asymmetry": 0.64, "isotope": "14N", "quadrupole_coupling_size_MHz": 3.85, "highest_NQR_line_MHz": 3.5}, "N3": {"Vzz_1e21_V_per_m2": 8.12, "asymmetry": 0.12, "isotope": "14N", "quadrupole_coupling_size_MHz": 4.01, "highest_NQR_line_MHz": 3.13}, "N4": {"Vzz_1e21_V_per_m2": 7.94, "asymmetry": 0.17, "isotope": "14N", "quadrupole_coupling_size_MHz": 3.93, "highest_NQR_line_MHz": 3.11}, "H1": {"Vzz_1e21_V_per_m2": 2.65, "asymmetry": 0.07, "isotope": "2H", "quadrupole_coupling_size_MHz": 0.183, "highest_NQR_line_MHz": 0.14}, "H2": {"Vzz_1e21_V_per_m2": 2.95, "asymmetry": 0.08, "isotope": "2H", "quadrupole_coupling_size_MHz": 0.204, "highest_NQR_line_MHz": 0.157}, "H3": {"Vzz_1e21_V_per_m2": 2.7, "asymmetry": 0.07, "isotope": "2H", "quadrupole_coupling_size_MHz": 0.186, "highest_NQR_line_MHz": 0.143}, "H4": {"Vzz_1e21_V_per_m2": 2.81, "asymmetry": 0.03, "isotope": "2H", "quadrupole_coupling_size_MHz": 0.194, "highest_NQR_line_MHz": 0.147}, "H5": {"Vzz_1e21_V_per_m2": 2.79, "asymmetry": 0.03, "isotope": "2H", "quadrupole_coupling_size_MHz": 0.193, "highest_NQR_line_MHz": 0.146}, "H6": {"Vzz_1e21_V_per_m2": 2.72, "asymmetry": 0.07, "isotope": "2H", "quadrupole_coupling_size_MHz": 0.188, "highest_NQR_line_MHz": 0.144}, "H7": {"Vzz_1e21_V_per_m2": 2.71, "asymmetry": 0.08, "isotope": "2H", "quadrupole_coupling_size_MHz": 0.187, "highest_NQR_line_MHz": 0.144}, "H8": {"Vzz_1e21_V_per_m2": 2.99, "asymmetry": 0.07, "isotope": "2H", "quadrupole_coupling_size_MHz": 0.207, "highest_NQR_line_MHz": 0.159}, "H9": {"Vzz_1e21_V_per_m2": 2.7, "asymmetry": 0.03, "isotope": "2H", "quadrupole_coupling_size_MHz": 0.187, "highest_NQR_line_MHz": 0.141}, "H10": {"Vzz_1e21_V_per_m2": 2.64, "asymmetry": 0.04, "isotope": "2H", "quadrupole_coupling_size_MHz": 0.183, "highest_NQR_line_MHz": 0.139}, "H11": {"Vzz_1e21_V_per_m2": 2.76, "asymmetry": 0.02, "isotope": "2H", "quadrupole_coupling_size_MHz": 0.191, "highest_NQR_line_MHz": 0.144}, "H12": {"Vzz_1e21_V_per_m2": 2.74, "asymmetry": 0.03, "isotope": "2H", "quadrupole_coupling_size_MHz": 0.189, "highest_NQR_line_MHz": 0.144}, "H13": {"Vzz_1e21_V_per_m2": 2.77, "asymmetry": 0.03, "isotope": "2H", "quadrupole_coupling_size_MHz": 0.191, "highest_NQR_line_MHz": 0.145}, "H14": {"Vzz_1e21_V_per_m2": 2.84, "asymmetry": 0.05, "isotope": "2H", "quadrupole_coupling_size_MHz": 0.196, "highest_NQR_line_MHz": 0.15}, "H15": {"Vzz_1e21_V_per_m2": 2.72, "asymmetry": 0.03, "isotope": "2H", "quadrupole_coupling_size_MHz": 0.188, "highest_NQR_line_MHz": 0.143}, "H16": {"Vzz_1e21_V_per_m2": 2.81, "asymmetry": 0.03, "isotope": "2H", "quadrupole_coupling_size_MHz": 0.194, "highest_NQR_line_MHz": 0.147}, "H17": {"Vzz_1e21_V_per_m2": 2.76, "asymmetry": 0.05, "isotope": "2H", "quadrupole_coupling_size_MHz": 0.191, "highest_NQR_line_MHz": 0.145}, "H18": {"Vzz_1e21_V_per_m2": 2.75, "asymmetry": 0.04, "isotope": "2H", "quadrupole_coupling_size_MHz": 0.19, "highest_NQR_line_MHz": 0.144}, "H19": {"Vzz_1e21_V_per_m2": 2.78, "asymmetry": 0.04, "isotope": "2H", "quadrupole_coupling_size_MHz": 0.192, "highest_NQR_line_MHz": 0.146}, "H20": {"Vzz_1e21_V_per_m2": 2.73, "asymmetry": 0.05, "isotope": "2H", "quadrupole_coupling_size_MHz": 0.189, "highest_NQR_line_MHz": 0.144}, "Ni": {"Vzz_1e21_V_per_m2": -5.15, "asymmetry": 0.42, "isotope": "61Ni", "quadrupole_coupling_size_MHz": 20.2, "highest_NQR_line_MHz": 10.4}, "C1": {"Vzz_1e21_V_per_m2": 1.25, "asymmetry": 0.32}, "C2": {"Vzz_1e21_V_per_m2": -2.67, "asymmetry": 0.3}, "C3": {"Vzz_1e21_V_per_m2": 3.6, "asymmetry": 0.32}, "C4": {"Vzz_1e21_V_per_m2": 3.59, "asymmetry": 0.27}, "C5": {"Vzz_1e21_V_per_m2": -2.61, "asymmetry": 0.12}, "C6": {"Vzz_1e21_V_per_m2": 1.13, "asymmetry": 0.47}, "C7": {"Vzz_1e21_V_per_m2": -2.27, "asymmetry": 0.7}, "C8": {"Vzz_1e21_V_per_m2": 1.18, "asymmetry": 0.32}, "C9": {"Vzz_1e21_V_per_m2": -0.92, "asymmetry": 0.78}, "C10": {"Vzz_1e21_V_per_m2": 1.02, "asymmetry": 0.55}, "C11": {"Vzz_1e21_V_per_m2": -2.39, "asymmetry": 0.73}, "C12": {"Vzz_1e21_V_per_m2": 1.02, "asymmetry": 0.26}, "C13": {"Vzz_1e21_V_per_m2": 1.18, "asymmetry": 0.4}, "Br1": {"Vzz_1e21_V_per_m2": 24.3, "asymmetry": 0.16, "Vzz_axis": "towards a neighbouring Ni", "isotope": "79Br", "quadrupole_coupling_size_MHz": 181, "highest_NQR_line_MHz": 91.1}, "Br2": {"Vzz_1e21_V_per_m2": 14.7, "asymmetry": 0.35, "Vzz_axis": "towards a neighbouring Ni", "isotope": "79Br", "quadrupole_coupling_size_MHz": 109, "highest_NQR_line_MHz": 55.8}}}, "structure": {"cell": {"a": 8.224, "b": 8.171, "c": 13.741, "alpha": 85.96, "beta": 74.26, "gamma": 60.96}, "sites": [["N", "2i", 0.0117, 0.3009, 0.0913], ["N", "2i", 0.078, 0.7447, 0.6278], ["N", "2i", 0.1581, 0.7045, 0.881], ["N", "2i", 0.2377, 0.6011, 0.65], ["H", "2i", 0.0057, 0.9369, 0.7434], ["H", "2i", -0.0006, 0.8183, 0.1262], ["H", "2i", 0.0285, 0.5396, 0.7847], ["H", "2i", 0.0895, 0.2296, 0.5739], ["H", "2i", 0.1135, 0.034, 0.5123], ["H", "2i", 0.1549, -0.0114, 0.3322], ["H", "2i", 0.1882, 0.3914, 0.1205], ["H", "2i", 0.2352, 0.4456, 0.4372], ["H", "2i", 0.2485, 0.1435, 0.4511], ["H", "2i", 0.2719, 0.2123, 0.2614], ["H", "2i", 0.2841, 0.3774, 0.9462], ["H", "2i", 0.3075, 0.0559, 0.1668], ["H", "2i", 0.324, 0.2037, 0.859], ["H", "2i", 0.3161, 0.8494, 0.0385], ["H", "2i", 0.3832, 0.849, 0.9033], ["H", "2i", 0.3991, 0.1395, 0.9712], ["H", "2i", 0.3897, 0.7007, 0.4194], ["H", "2i", 0.4602, 0.2025, 0.6386], ["H", "2i", 0.4772, 0.6371, 0.963], ["H", "2i", 0.4662, 0.8019, 0.4953], ["Ni", "2i", 0.3582, 0.6294, 0.7488], ["C", "2i", 0.0243, 0.7773, 0.0483], ["C", "2i", 0.0539, 0.6999, 0.5417], ["C", "2i", 0.0678, 0.1082, 0.2945], ["C", "2i", 0.0895, 0.3426, 0.1635], ["C", "2i", 0.096, 0.2563, 0.9906], ["C", "2i", 0.1079, 0.1701, 0.5008], ["C", "2i", 0.1803, 0.7522, 0.9663], ["C", "2i", 0.2052, 0.5217, 0.5065], ["C", "2i", 0.1961, 0.1745, 0.2207], ["C", "2i", 0.2851, 0.2446, 0.9393], ["C", "2i", 0.316, 0.464, 0.576], ["C", "2i", 0.3489, 0.7737, 0.9675], ["C", "2i", 0.4903, 0.2811, 0.5749], ["Br", "2i", 0.357, 0.9187, 0.7015], ["Br", "2i", 0.3454, 0.6078, 0.2279]], "relaxed_in": "r²SCAN+rVV10", "starting_structure": "a measured one from the Crystallography Open Database"}, "ground_state": {"method": "r²SCAN+rVV10", "program": "our DFT code", "energy_above_hull_meV_per_atom": 164, "magnetic_order": "ferromagnetic", "kind_of_order_is_decided_in_this_method": false}, "notes_on_the_results": {"notes": ["By Löwdin's projections, Br1's p orbital along the axis of Vzz holds 1.74 electrons, and the two across it 1.94 each on average; Br2's p orbital along the axis of Vzz holds 1.81 electrons, and the two across it 1.92 each on average. These counts move charge from anions to cations, so they compare only between sites with like neighbours, and to about 0.03 electron. In our tests such counts followed large changes of a gradient, but not always those of about 10%.", "The remaining notes are on the crystal's structure and ground state.", "Its volume ends 7% smaller than in the measured structure from which it began. The calculation leaves out thermal and zero-point expansion.", "The magnetic order is undecided, since the lowest states are too close to rank with confidence."]}, "run_times": {"this_property": ["Our DFT code, r²SCAN+rVV10 single point with electric field gradients (80 atoms, 60 k-points, spin-polarised): 3.9 min on 16 vCPUs (Intel Xeon).", "Our DFT code, r²SCAN+rVV10 single point (80 atoms, 60 k-points, spin-polarised): 4.9 min on 16 vCPUs (Intel Xeon).", "Together these used 2.3 vCPU-hours."]}}